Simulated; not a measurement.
{"formula": "Hf2Zn2Al", "space_group": "Cmmm", "property": "plasma frequency and Fermi velocity", "method": {"name": "r²SCAN", "program": "The DFT code and BoltzTraP2 26.3.1", "known_error": "In our tests on 28 metals, its plasma frequencies missed the measured ones by 13% in the median and were mostly too high, most of all in the magnets Fe and FeSn, at 1.7 and 2.6 times the measured."}, "notes": ["BoltzTraP2 interpolated the bands from 2518 irreducible k-points. The sums over the Fermi surface are at 300 K, without spin–orbit coupling. The plasma frequency is Drude's, unscreened. All electrons are taken to have one mean free path λ, which isn't calculated. Correlations that make electrons heavier are left out."], "structure": {"cell": {"a": 4.236, "b": 13.199, "c": 3.084}, "sites": [["Hf", "4i", 0, 0.1162, 0], ["Zn", "4j", 0, 0.3005, 0.5], ["Al", "2c", 0.5, 0, 0.5]], "relaxed_in": "r²SCAN", "starting_structure": "a calculated one from the Alexandria database"}, "values": {"plasma_frequency_eV": 3.56, "rms_fermi_velocity_1e5_m_per_s": 4.3, "resistivity_times_mean_free_path_1e-16_ohm_m2": 18.0, "lowest_plasma_frequency_eV": 2.9, "highest_plasma_frequency_eV": 4.44, "resistivity_times_mean_free_path_along_best_axis_1e-16_ohm_m2": 11.9, "resistivity_times_mean_free_path_along_worst_axis_1e-16_ohm_m2": 27.1}, "ground_state": {"method": "r²SCAN", "program": "dft", "energy_above_hull_meV_per_atom": 26, "magnetic_order": "none"}, "notes_on_the_results": {"notes": ["The plasma frequency is 4.44 eV along c, 3.16 along a and 2.90 along b, with a root mean square of 3.56. On their own k-mesh, these sums have 0.45 states per eV and atom at the Fermi level.", "The resistivity times λ is 11.9 × 10⁻¹⁶ Ω m² along c, 21.9 along a and 27.1 along b, with a harmonic mean of 18.0."]}, "run_times": {"this_property": ["r²SCAN single point with band energies, 5 runs (5 atoms, 486 k-points): from 14 s (bands at 156 k-points) to 22 s (bands at 320 k-points) on 4 vCPUs (AMD EPYC), summing to 91 s.", "r²SCAN single point with band energies, 2 runs (5 atoms, 486 k-points): 14 s (bands at 946 k-points) and 23 s (bands at 2,518 k-points) on 16 vCPUs (AMD EPYC).", "BoltzTraP2, band interpolation and Boltzmann transport, 4 runs (5 atoms, 5 bands): from 4 s (156 irreducible k-points) to 39 s (2,518 irreducible k-points) on 4 vCPUs (AMD EPYC), summing to 54 s.", "Together these used 20 vCPU-minutes."]}}